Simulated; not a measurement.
{"formula": "Y2CoP", "space_group": "P2_1/m", "property": "plasma frequency and Fermi velocity", "method": {"name": "r²SCAN", "program": "The DFT code and BoltzTraP2 26.3.1", "known_error": "In our tests on 28 metals, its plasma frequencies missed the measured ones by 13% in the median and were mostly too high, most of all in the magnets Fe and FeSn, at 1.7 and 2.6 times the measured."}, "notes": ["BoltzTraP2 interpolated the bands from 182 irreducible k-points. The sums over the Fermi surface are at 300 K, without spin–orbit coupling. The plasma frequency is Drude's, unscreened. All electrons are taken to have one mean free path λ, which isn't calculated. Correlations that make electrons heavier are left out.", "These are the figures of the magnetic order that is given, and can change much with that order.", "The remaining notes are on the crystal's structure and ground state.", "r²SCAN puts the magnetic metals Cr, Fe and Co too low in energy beside many of their compounds, so one that has been made can seem unstable, most of all where that element is among its competing phases.", "r²SCAN can give a metal moments that are too large, or that the real one lacks, and can choose the wrong order."], "values": {"plasma_frequency_eV": 1.17, "rms_fermi_velocity_1e5_m_per_s": 1.82, "resistivity_times_mean_free_path_1e-16_ohm_m2": 74.3, "lowest_plasma_frequency_eV": 1.05, "highest_plasma_frequency_eV": 1.34, "resistivity_times_mean_free_path_along_best_axis_1e-16_ohm_m2": 59.1, "resistivity_times_mean_free_path_along_worst_axis_1e-16_ohm_m2": 98.0}, "structure": {"cell": {"a": 5.616, "b": 3.839, "c": 8.201, "beta": 111.3}, "sites": [["Y", "2e", 0.2234, 0.25, 0.4229], ["Y", "2e", 0.2228, 0.25, 0.934], ["Co", "2e", 0.6317, 0.25, 0.7782], ["P", "2e", 0.6494, 0.25, 0.2917]], "relaxed_in": "r²SCAN", "starting_structure": "a calculated one from the Alexandria database"}, "ground_state": {"method": "r²SCAN", "program": "dft", "energy_above_hull_meV_per_atom": 140, "magnetic_order": "antiferromagnetic"}, "notes_on_the_results": {"notes": ["The plasma frequency is 1.34 eV at 6° from [10−1], 1.09 along b and 1.05 at 17° from [101], with a root mean square of 1.17. On their own k-mesh, these sums have 0.33 states per eV and atom at the Fermi level.", "The resistivity times λ is 59.1 × 10⁻¹⁶ Ω m² at 19° from [10−1], 75.3 along b and 98.0 at 4° from [101], with a harmonic mean of 74.3."]}, "run_times": {"this_property": ["r²SCAN single point with band energies, 3 runs (16 atoms, 270 k-points, spin-polarised): from 41 s (bands at 182 k-points) to 2.8 min (bands at 320 k-points) on 16 vCPUs, summing to 4.7 min.", "BoltzTraP2, band interpolation and Boltzmann transport, 2 runs (16 atoms, 18 bands): 3 s (75 irreducible k-points) and 3 s (182 irreducible k-points) on 4 vCPUs (AMD EPYC).", "Together these used 75 vCPU-minutes."]}}